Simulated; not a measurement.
{"formula": "KCr(C2O4)2·2H2O", "space_group": "C2/m", "property": "magnetic ground state among collinear orders", "method": {"name": "r²SCAN+U (U = 1 eV on Cr)", "program": "dft", "known_error": "On oxides and halides with a U in our tests, it told rightly whether a magnet has a net moment or is an antiferromagnet in 158 of 184, missed measured ordered moments by 0.3 μB on average, and gave an order to 10 of 11 that really have none. Its competing phases and elements may have used one too. Put on one zero, their energies agreed within 0.13 meV per atom in nine of ten, but about one magnetic run in fifty ended in another state."}, "notes": ["The moments are spins alone, and a site's is that within a sphere whose radius is about 0.4 of its atom's shortest bond.", "In our tests on oxides, the gap in r²SCAN with a U missed measured ones by 0.5 eV on average, and was about as often too wide as too narrow."], "caution": "Some of these results are doubtful; see the notes after them.", "values": {"magnetic_order": "ferromagnetic", "kind_of_order_is_decided_in_this_method": false, "net_moment_μB_per_formula_unit": 3.0, "magnetisation_T": 0.15, "site_moments_μB": {"Cr": 2.43}, "list_of_orders": [{"order": "spins opposed in all of the Cr–Cr pairs at 4.87 Å, none at 7.16 Å and none at 9.93 Å", "energy_meV_per_magnetic_atom": -0.3}, {"order": "spins opposed in all of the Cr–Cr pairs at 4.87 Å, none at 7.16 Å and all at 9.93 Å", "energy_meV_per_magnetic_atom": -0.3}, {"order": "spins opposed in half of the Cr–Cr pairs at 4.87 Å, all at 7.16 Å and none at 9.93 Å", "energy_meV_per_magnetic_atom": -0.1}, {"order": "spins opposed in half of the Cr–Cr pairs at 4.87 Å, none at 7.16 Å and all at 9.93 Å", "energy_meV_per_magnetic_atom": -0.1}, {"order": "parallel spins", "energy_meV_per_magnetic_atom": 0}]}, "structure": {"cell": {"a": 6.593, "b": 7.164, "c": 9.932, "beta": 91.36}, "sites": [["K", "2a", 0, 0, 0], ["Cr", "2d", 0, 0.5, 0.5], ["H", "8j", 0.1503, 0.1129, 0.4013], ["C", "8j", 0.1298, 0.3915, 0.2466], ["O", "4i", 0.2085, 0, 0.4449], ["O", "8j", 0.0624, 0.3194, 0.3574], ["O", "8j", 0.1907, 0.3032, 0.1512]], "relaxed_in": "r²SCAN+U (U = 1 eV on Cr)", "starting_structure": "a measured one from the Crystallography Open Database"}, "ground_state": {"method": "r²SCAN+U", "program": "dft", "energy_above_hull_meV_per_atom": 54}, "notes_on_the_results": {"notes": ["By their coarse meshes of k-points, the list's energies can be several meV off.", "The lowest orders that were compared lie within 1 meV per magnetic atom of each other, so in this method the crystal would order only below about 10 K, if at all, unless other pairs of spins couple more strongly.", "The magnetic order is undecided, since the lowest states are too close to rank with confidence. One of them has opposed spins and no net moment, and the values are for another.", "No state is clearly lower than this one, of those found from eight collinear starts. The list's distances and energies, per Cr, are from rougher runs with fewer k-points, on the structure relaxed from parallel spins. With the full k-points, and relaxed only where that promised a gain, the best other state lies 0.3 meV per Cr lower. That is so slight that parallel spins are shown by convention. The gap depends on the order: in r²SCAN+U and on the same k-points, another state, with opposed spins and no net moment, has a gap that is 0.08 eV wider. The list leaves out further states, from −0.1 up."]}}